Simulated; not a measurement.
{"formula": "ZrCoAl", "space_group": "Pnma", "property": "Bader charges", "method": {"name": "r²SCAN, with Bader's analysis of the density", "program": "our DFT code", "known_error": "In our tests on over 100 crystals, our DFT code's and VASP's mean charges of an element differed by 0.01 e in the median, and by about 0.3 e at most, in perchlorates, where our DFT code's match a calculation with all the electrons."}, "notes": ["A Bader charge is not an oxidation state: in a salt it's usually smaller, and in an alloy it also counts how the atoms share the space.", "Our own script averages the atoms' charges, and gives any maximum of the density on a bond between two like atoms of a non-metal or metalloid to those atoms.", "Electrons between the atoms, as in an electride, count as an atom's unless the density has a maximum there.", "The remaining notes are on the crystal's structure and ground state.", "r²SCAN puts the magnetic metals Cr, Fe and Co too low in energy beside many of their compounds, so one that has been made can seem unstable, most of all where that element is among its competing phases."], "values": {"mean_charges_e": {"Zr": 1.41, "Co": -2.59, "Al": 1.18}, "mean_basin_volumes_Å3": {"Zr": 14.4, "Co": 22.9, "Al": 9.6}}, "structure": {"cell": {"a": 6.229, "b": 4.078, "c": 7.368}, "sites": [["Zr", "4c", 0.029, 0.25, 0.1759], ["Co", "4c", 0.2478, 0.25, 0.8847], ["Al", "4c", 0.1393, 0.25, 0.5606]], "relaxed_in": "r²SCAN", "starting_structure": "a calculated one from the Open Quantum Materials Database"}, "ground_state": {"method": "r²SCAN", "program": "our DFT code", "energy_above_hull_meV_per_atom": 43, "magnetic_order": "none"}, "notes_on_the_results": {"notes": ["The remaining notes are on the crystal's structure and ground state.", "Another structure of this formula, one built by analogy with a form of ZrCoGa, in space group P-62m, lies 32 meV per atom below the crystal."]}, "run_times": {"this_property": ["Our DFT code, r²SCAN single point with Bader charges (12 atoms, 450 k-points): 54 s on 4 vCPUs (AMD EPYC)."]}}